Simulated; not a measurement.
{"series": "recombinative desorption, as the reaction changes (crystal: Ge; face: (111)-2×2 with adatoms; cover of the other sites: none; site: an adatom and the nearest rest atom; site's atoms: Ge and Sn)", "what_changes": "the reaction", "about": "These values are gathered from the members' own records, and the series may have further members that aren't given here. A pair of members is compared in the methods that have both. The methods disagree on it if two put it in opposite orders, each by more than any stated margin, and it's otherwise too close to tell if one is within that margin. Signs are counted likewise. A percentage is null where the mean size is within the margin. Agreement between methods doesn't show that they're right.", "quantities": [{"quantity": "the barrier from the lowest earlier minimum on the surface to the saddle, in eV", "methods_and_checks": ["Plane-wave PAW DFT on slabs in the DFT code, with no zero-point terms. A learned potential proposed the structures, r²SCAN+rVV10 converged them, and any other method is a single point on those. This sort of step missed our check against measurements. Against 6 measured barriers to the desorption of H₂ from Si, Ge and diamond, and of HCl and HBr from Ge, with zero-point terms added and the lowest of our mechanisms for each, r²SCAN+rVV10 was off by 0.33 eV on average (15% of their mean size), and too high in 4. On the same structures the error was 0.34 eV (15%) in HSE06-D3(BJ), 0.43 eV (19%) in rev-vdW-DF2, 0.49 eV (21%) in RPBE. Of 8 differences over 0.3 eV between those cases, r²SCAN+rVV10 had the right sign in 8, and was off by 0.63 eV (39%) on average. Most of the references rest on desorption peaks with an assumed prefactor, and are uncertain by about 15%. The largest misses, on diamond, are each for one mechanism. RPBE has no dispersion term, so can put a state that dispersion binds, as it does a large adsorbed molecule, far too high. The methods' agreement is therefore also counted without it."], "members": [{"member": "Br* + H* → HBr(g), at an adatom and the nearest rest atom (Ge–Br and Sn–H)", "r²SCAN+rVV10": 1.02, "HSE06-D3(BJ)": 1.13, "rev-vdW-DF2": 0.77, "RPBE": 0.9}, {"member": "CH₃* + H* → CH₄(g), at an adatom and the nearest rest atom (Ge–CH₃ and Sn–H)", "r²SCAN+rVV10": 2.12, "HSE06-D3(BJ)": 2.28, "rev-vdW-DF2": 1.83, "RPBE": 2.04}, {"member": "Cl* + H* → HCl(g), at an adatom and the nearest rest atom (Ge–Cl and Sn–H)", "r²SCAN+rVV10": 1.07, "HSE06-D3(BJ)": 1.18, "rev-vdW-DF2": 0.82, "RPBE": 0.97}, {"member": "F* + H* → HF(g), at an adatom and the nearest rest atom (Ge–F and Sn–H)", "r²SCAN+rVV10": 1.19, "HSE06-D3(BJ)": 1.3, "rev-vdW-DF2": 0.94, "RPBE": 1.11}, {"member": "H* + H* → H₂(g), at an adatom and the nearest rest atom (Ge–H and Sn–H)", "r²SCAN+rVV10": 1.15, "HSE06-D3(BJ)": 1.26, "rev-vdW-DF2": 0.91, "RPBE": 1.01}, {"member": "I* + H* → HI(g), at an adatom and the nearest rest atom (Ge–I and Sn–H)", "note": "Its own record lists a doubt. Its saddle is very loose, or another motion's.", "r²SCAN+rVV10": 1.03, "HSE06-D3(BJ)": 1.07, "rev-vdW-DF2": 0.74, "RPBE": 0.83}], "agreement": {"margin": 0.03, "all methods but RPBE": {"on_each_member's_sign": {"agree": 6, "disagree": 0}, "on_each_pair's_order": {"agree": 13, "disagree": 0, "too_close_to_tell": 2}}, "all methods": {"on_each_member's_sign": {"agree": 6, "disagree": 0}, "on_each_pair's_order": {"agree": 13, "disagree": 0, "too_close_to_tell": 2}}, "HSE06-D3(BJ) against r²SCAN+rVV10": {"on_each_member's_sign": {"agree": 6, "disagree": 0}, "on_each_pair's_order": {"agree": 14, "disagree": 0, "too_close_to_tell": 1}, "mean_difference": 0.107, "mean_absolute_difference_as_percent_of_the_mean_size": 8.4, "mean_absolute_difference_in_changes_between_members_as_percent_of_their_mean_size": 9.9}, "rev-vdW-DF2 against r²SCAN+rVV10": {"on_each_member's_sign": {"agree": 6, "disagree": 0}, "on_each_pair's_order": {"agree": 13, "disagree": 0, "too_close_to_tell": 2}, "mean_difference": -0.262, "mean_absolute_difference_as_percent_of_the_mean_size": 20.7, "mean_absolute_difference_in_changes_between_members_as_percent_of_their_mean_size": 6.1}, "RPBE against r²SCAN+rVV10": {"on_each_member's_sign": {"agree": 6, "disagree": 0}, "on_each_pair's_order": {"agree": 14, "disagree": 0, "too_close_to_tell": 1}, "mean_difference": -0.12, "mean_absolute_difference_as_percent_of_the_mean_size": 9.5, "mean_absolute_difference_in_changes_between_members_as_percent_of_their_mean_size": 13.2}}}, {"quantity": "the largest rise on the whole way from the reactants to the products, any desorption included, in eV", "methods_and_checks": ["Plane-wave PAW DFT on slabs in the DFT code, with no zero-point terms. A learned potential proposed the structures, r²SCAN+rVV10 converged them, and any other method is a single point on those. This sort of step missed our check against measurements. Against 6 measured barriers to the desorption of H₂ from Si, Ge and diamond, and of HCl and HBr from Ge, with zero-point terms added and the lowest of our mechanisms for each, r²SCAN+rVV10 was off by 0.33 eV on average (15% of their mean size), and too high in 4. On the same structures the error was 0.34 eV (15%) in HSE06-D3(BJ), 0.43 eV (19%) in rev-vdW-DF2, 0.49 eV (21%) in RPBE. Of 8 differences over 0.3 eV between those cases, r²SCAN+rVV10 had the right sign in 8, and was off by 0.63 eV (39%) on average. Most of the references rest on desorption peaks with an assumed prefactor, and are uncertain by about 15%. The largest misses, on diamond, are each for one mechanism. RPBE has no dispersion term, so can put a state that dispersion binds, as it does a large adsorbed molecule, far too high. The methods' agreement is therefore also counted without it."], "members": [{"member": "Br* + H* → HBr(g), at an adatom and the nearest rest atom (Ge–Br and Sn–H)", "r²SCAN+rVV10": 1.22, "HSE06-D3(BJ)": 1.3, "rev-vdW-DF2": 0.9, "RPBE": 0.9}, {"member": "CH₃* + H* → CH₄(g), at an adatom and the nearest rest atom (Ge–CH₃ and Sn–H)", "r²SCAN+rVV10": 2.12, "HSE06-D3(BJ)": 2.28, "rev-vdW-DF2": 1.83, "RPBE": 2.04}, {"member": "Cl* + H* → HCl(g), at an adatom and the nearest rest atom (Ge–Cl and Sn–H)", "r²SCAN+rVV10": 1.07, "HSE06-D3(BJ)": 1.18, "rev-vdW-DF2": 0.82, "RPBE": 0.97}, {"member": "F* + H* → HF(g), at an adatom and the nearest rest atom (Ge–F and Sn–H)", "r²SCAN+rVV10": 1.19, "HSE06-D3(BJ)": 1.3, "rev-vdW-DF2": 0.94, "RPBE": 1.11}, {"member": "H* + H* → H₂(g), at an adatom and the nearest rest atom (Ge–H and Sn–H)", "r²SCAN+rVV10": 1.15, "HSE06-D3(BJ)": 1.26, "rev-vdW-DF2": 0.91, "RPBE": 1.01}, {"member": "I* + H* → HI(g), at an adatom and the nearest rest atom (Ge–I and Sn–H)", "note": "Its own record lists a doubt.", "r²SCAN+rVV10": 1.33, "HSE06-D3(BJ)": 1.45, "rev-vdW-DF2": 1.01, "RPBE": 0.89}], "agreement": {"margin": 0.03, "all methods but RPBE": {"on_each_member's_sign": {"agree": 6, "disagree": 0}, "on_each_pair's_order": {"agree": 12, "disagree": 0, "too_close_to_tell": 3}}, "all methods": {"on_each_member's_sign": {"agree": 6, "disagree": 0}, "on_each_pair's_order": {"agree": 7, "disagree": 5, "too_close_to_tell": 3}}, "HSE06-D3(BJ) against r²SCAN+rVV10": {"on_each_member's_sign": {"agree": 6, "disagree": 0}, "on_each_pair's_order": {"agree": 14, "disagree": 0, "too_close_to_tell": 1}, "mean_difference": 0.115, "mean_absolute_difference_as_percent_of_the_mean_size": 8.5, "mean_absolute_difference_in_changes_between_members_as_percent_of_their_mean_size": 7.4}, "rev-vdW-DF2 against r²SCAN+rVV10": {"on_each_member's_sign": {"agree": 6, "disagree": 0}, "on_each_pair's_order": {"agree": 12, "disagree": 0, "too_close_to_tell": 3}, "mean_difference": -0.278, "mean_absolute_difference_as_percent_of_the_mean_size": 20.7, "mean_absolute_difference_in_changes_between_members_as_percent_of_their_mean_size": 11.2}, "RPBE against r²SCAN+rVV10": {"on_each_member's_sign": {"agree": 6, "disagree": 0}, "on_each_pair's_order": {"agree": 8, "disagree": 5, "too_close_to_tell": 2}, "mean_difference": -0.193, "mean_absolute_difference_as_percent_of_the_mean_size": 14.4, "mean_absolute_difference_in_changes_between_members_as_percent_of_their_mean_size": 44.0}}}, {"quantity": "the reaction energy, in eV", "methods_and_checks": ["Plane-wave PAW DFT on slabs in the DFT code, with no zero-point terms. A learned potential proposed the structures, r²SCAN+rVV10 converged them, and any other method is a single point on those. This sort of step missed our check against measurements. Against 6 measured barriers to the desorption of H₂ from Si, Ge and diamond, and of HCl and HBr from Ge, with zero-point terms added and the lowest of our mechanisms for each, r²SCAN+rVV10 was off by 0.33 eV on average (15% of their mean size), and too high in 4. On the same structures the error was 0.34 eV (15%) in HSE06-D3(BJ), 0.43 eV (19%) in rev-vdW-DF2, 0.49 eV (21%) in RPBE. Of 8 differences over 0.3 eV between those cases, r²SCAN+rVV10 had the right sign in 8, and was off by 0.63 eV (39%) on average. Most of the references rest on desorption peaks with an assumed prefactor, and are uncertain by about 15%. The largest misses, on diamond, are each for one mechanism. RPBE has no dispersion term, so can put a state that dispersion binds, as it does a large adsorbed molecule, far too high. The methods' agreement is therefore also counted without it."], "members": [{"member": "Br* + H* → HBr(g), at an adatom and the nearest rest atom (Ge–Br and Sn–H)", "r²SCAN+rVV10": 1.22, "HSE06-D3(BJ)": 1.3, "rev-vdW-DF2": 0.9, "RPBE": 0.72}, {"member": "CH₃* + H* → CH₄(g), at an adatom and the nearest rest atom (Ge–CH₃ and Sn–H)", "r²SCAN+rVV10": -0.15, "HSE06-D3(BJ)": -0.07, "rev-vdW-DF2": -0.48, "RPBE": -0.66}, {"member": "Cl* + H* → HCl(g), at an adatom and the nearest rest atom (Ge–Cl and Sn–H)", "r²SCAN+rVV10": 1.04, "HSE06-D3(BJ)": 1.09, "rev-vdW-DF2": 0.73, "RPBE": 0.55}, {"member": "F* + H* → HF(g), at an adatom and the nearest rest atom (Ge–F and Sn–H)", "r²SCAN+rVV10": 0.78, "HSE06-D3(BJ)": 0.71, "rev-vdW-DF2": 0.46, "RPBE": 0.32}, {"member": "H* + H* → H₂(g), at an adatom and the nearest rest atom (Ge–H and Sn–H)", "r²SCAN+rVV10": 0.14, "HSE06-D3(BJ)": 0.25, "rev-vdW-DF2": -0.22, "RPBE": -0.28}, {"member": "I* + H* → HI(g), at an adatom and the nearest rest atom (Ge–I and Sn–H)", "note": "Its own record lists a doubt.", "r²SCAN+rVV10": 1.33, "HSE06-D3(BJ)": 1.45, "rev-vdW-DF2": 1.01, "RPBE": 0.81}], "agreement": {"margin": 0.03, "all methods but RPBE": {"on_each_member's_sign": {"agree": 5, "disagree": 1}, "on_each_pair's_order": {"agree": 15, "disagree": 0}}, "all methods": {"on_each_member's_sign": {"agree": 5, "disagree": 1}, "on_each_pair's_order": {"agree": 15, "disagree": 0}}, "HSE06-D3(BJ) against r²SCAN+rVV10": {"on_each_member's_sign": {"agree": 6, "disagree": 0}, "on_each_pair's_order": {"agree": 15, "disagree": 0}, "mean_difference": 0.0617, "mean_absolute_difference_as_percent_of_the_mean_size": 10.9, "mean_absolute_difference_in_changes_between_members_as_percent_of_their_mean_size": 10.4}, "rev-vdW-DF2 against r²SCAN+rVV10": {"on_each_member's_sign": {"agree": 5, "disagree": 1}, "on_each_pair's_order": {"agree": 15, "disagree": 0}, "mean_difference": -0.327, "mean_absolute_difference_as_percent_of_the_mean_size": 42.1, "mean_absolute_difference_in_changes_between_members_as_percent_of_their_mean_size": 2.6}, "RPBE against r²SCAN+rVV10": {"on_each_member's_sign": {"agree": 5, "disagree": 1}, "on_each_pair's_order": {"agree": 15, "disagree": 0}, "mean_difference": -0.483, "mean_absolute_difference_as_percent_of_the_mean_size": 62.2, "mean_absolute_difference_in_changes_between_members_as_percent_of_their_mean_size": 6.1}}}]}